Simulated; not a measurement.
{"material": "ZrO2 with La on 6.25% of the cation sites and compensating vacancies on 1.56% of the O sites, as a (001) film at +2% biaxial strain", "wanted": "its permittivity, stiffness and piezoelectric constants", "series": ["Fluorite oxides with 2 La on cation sites and 1 anion vacancy, in a cell of 32 formula units, as a (001) film at +2% strain: the host changes", "ZrO2 with 2 X on cation sites and 1 anion vacancy, in a cell of 32 formula units, as a (001) film at +2% strain: the element X changes", "ZrO2 with 2 La on cation sites and 1 anion vacancy, in a cell of 32 formula units, as a (001) film: the strain changes", "ZrO2 with 2n La on cation sites and n anion vacancies, in a cell of 32 formula units, as a (001) film at +2% strain: the number n changes"], "method": "Plane-wave PAW DFT in our DFT code, at 0 K, in a neutral periodic cell of 32 formula units, Zr30La2O63, with a smooth cutoff centred at 570 eV (510 in HSE06). Structures were searched with the learned potential PET-MAD, and relaxed on the forces of r²SCAN+rVV10. The cations are in one fixed quasi-random arrangement. Vacancies and guest anions are on the lowest sites that a search of each stress-free phase found. The search for the tetragonal phase leans against forms in which Hf and Zr lose their eighth bond, so such a form can lie lower. The film is a bulk cell with no surfaces, whose plane is held at this strain from the same composition's stress-free polar phase (positive is tensile). It can stretch and shear out of that plane. The other phases are clamped to that plane, each in the lowest of the orientations that fit it best. One that wasn't found may last in an orientation that fits less well. Values in r²SCAN, PBEsol and LDA are each relaxed again in that functional, on its own lattice. Gaps are between the last filled and the first empty level on four k-points that include Γ, after a search for lower electronic states, and HSE06's are on the r²SCAN+rVV10 structures. Optical permittivities and Born charges are by perturbation theory, on k-points that our DFT code refines. The ions' harmonic response, the stiffness and the Berry phases are by finite differences on the k-point (¼, ¼, ¼).", "definitions": "Permittivities are relative and at fixed strain, stiffnesses are at fixed field, and piezoelectric constants are the proper ones. All are those of one domain, with no part from moving walls, hopping defects or a change of phase. Axes 1, 2 and 3 are x, y and z, which lie along or near each cell's a, b and c. In the polar phase a is the long axis, and c points along the polarisation as counted from the fluorite structure. The tetragonal phase has a cell like the fluorite's, and its fourfold axis is that of its largest shift, which is usually a. d33f is along the normal of the film, with the plane across it clamped. A mean is a third of the trace. Stiffnesses are the slopes of the stress in the strained state, and C13 is that of σ3. The effective polar frequency is that at which one vibration with all the Born charges' strength would give the ions' part of the permittivity. The shifts are means along axis 3, for a field or a strain along it, and linearity is tested only there. Coordinations are Hoppe's effective ones.", "known_errors": ["Mean errors of r²SCAN+rVV10 against measurements at room temperature, with marks that were set beforehand: monoclinic and polar fluorites' static permittivity, 17% on 4 values (mark 25%); bulk yttria-stabilised zirconia's static permittivity, 21% on 4 values (mark 20%) and 44% on 1 change with doping, which misses; doped tetragonal and cubic films' static permittivity, 41% on 6 values (mark 25%), which misses; yttria-stabilised zirconia's optical permittivity, 9% on 1 value (mark 10%).", "For HfO2 and its alloys alone, the sizes were off by these amounts: static permittivity −31 to +145% (8 values).", "For ZrO2 and its alloys alone, the sizes were off by these amounts: static permittivity −11 to +27% (6 values); optical permittivity +9% (1 value).", "Laboratories differ by up to about half on these permittivities. Stiffnesses, piezoelectric constants, strained films and uncompensated vacancies weren't checked against measurements.", "Against denser k-meshes, in one or two doped cells, the semilocal permittivities, stiffnesses and e33 moved by 0.2% at most, and the shears' e by under 2%, but the one k-point splits tetragonal HfO2's two equal principal values by up to 6%.", "In 16 polar cells VASP, along our DFT code's patterns of shifts, differed on average by 2.9% in the ions' part of ε33, 3.7% in e33 and 0.6% in C33.", "In 3 doped hafnias, the standard deviation between two or three quasi-random arrangements was 0 to 2% in the monoclinic phase's mean static permittivity, 1 to 5% in the polar one's, 18 to 39% in the tetragonal one's and 7 to 43% in e33.", "In 5 doped zirconias, the standard deviation between two or three quasi-random arrangements was 0 to 1% in the monoclinic phase's mean static permittivity, 1 to 10% in the polar one's, 2 to 7% in the tetragonal one's and 3 to 32% in e33."], "doubts": ["Some of these results are doubtful; see the notes after them."], "phases": {"polar orthorhombic (Pca2₁)": {"mean_static_permittivity": {"r²SCAN+rVV10": 28.7, "r²SCAN": 30.1, "PBEsol": 30.3, "LDA": 27.7}, "static_permittivity_normal_to_the_film": {"r²SCAN+rVV10": 30.8, "r²SCAN": 32.4, "PBEsol": 31.8, "LDA": 29.1}, "static_permittivity_11_22_33": {"r²SCAN+rVV10": [23.5, 31.8, 30.8], "r²SCAN": [23.8, 34.1, 32.4], "PBEsol": [24.9, 34.1, 31.8], "LDA": [23.5, 30.5, 29.1]}, "mean_optical_permittivity": {"r²SCAN+rVV10": 4.99, "r²SCAN": 4.95, "PBEsol": 5.44, "LDA": 5.44}, "e33_C_per_m2": {"r²SCAN+rVV10": -2.23, "r²SCAN": -2.16, "PBEsol": -2.14, "LDA": -2.27}, "e31_C_per_m2": {"r²SCAN+rVV10": -3.02, "r²SCAN": -3.56, "PBEsol": -2.87, "LDA": -2.15}, "e32_C_per_m2": {"r²SCAN+rVV10": -2.25, "r²SCAN": -2.36, "PBEsol": -2.15, "LDA": -1.93}, "e15_C_per_m2": {"r²SCAN+rVV10": -0.64, "r²SCAN": -0.77, "PBEsol": -0.64, "LDA": -0.45}, "e24_C_per_m2": {"r²SCAN+rVV10": 0.48, "r²SCAN": 0.4, "PBEsol": 0.52, "LDA": 0.57}, "d33f_pm_per_V": {"r²SCAN+rVV10": -7.05, "r²SCAN": -6.83, "PBEsol": -6.95, "LDA": -7.2}, "C11_C22_C33_GPa": {"r²SCAN+rVV10": [221, 327, 321], "r²SCAN": [171, 319, 321], "PBEsol": [220, 318, 312], "LDA": [282, 341, 320]}, "C23_C13_C12_GPa": {"r²SCAN+rVV10": [102, 66, 66], "r²SCAN": [99, 51, 46], "PBEsol": [102, 70, 69], "LDA": [111, 92, 97]}, "C44_C55_C66_GPa": {"r²SCAN+rVV10": [76, 56, 84], "r²SCAN": [73, 43, 76], "PBEsol": [72, 52, 81], "LDA": [78, 67, 93]}, "gap_eV": {"r²SCAN+rVV10": 3.79, "r²SCAN": 3.85, "PBEsol": 3.36, "LDA": 3.32, "HSE06": 4.85}, "lattice_constants_A": {"r²SCAN+rVV10": [5.406, 5.188, 5.07], "r²SCAN": [5.423, 5.201, 5.088], "PBEsol": [5.39, 5.178, 5.055], "LDA": [5.344, 5.142, 5.008]}, "what_explains_them_in_r²SCAN+rVV10": {"angles_deg": [89.8, 90.0, 90.0], "volume_per_cation_site_A3": 35.55, "density_g_per_cm3": 5.872, "by_element": {"La": {"coordination": 6.6, "bond_A": 2.411, "bader_charge_e": 2.15, "mean_born_charge_e": 4.28, "shift_against_O_pm_per_MV_per_cm": 1.18, "shift_against_O_pm_per_percent_of_strain": -2.44}, "Zr": {"coordination": 6.4, "bond_A": 2.152, "bader_charge_e": 2.68, "mean_born_charge_e": 5.34, "shift_against_O_pm_per_MV_per_cm": 1.14, "shift_against_O_pm_per_percent_of_strain": -1.5}, "O": {"coordination": 3.2, "bond_A": 2.158, "bader_charge_e": -1.35, "mean_born_charge_e": -2.68}}, "mean_stress_in_the_plane_GPa": 7.2, "anions'_mean_polar_shift_A": 0.248, "vacancies'_and_guest_anions'_sites": [{"what": "anion vacancy", "bonded_sites": ["La", "Zr", "Zr"], "nearest_dopant_A": 2.1}], "effective_polar_frequency_per_cm": 272, "ions'_part_of_the_permittivity_33": {"linear": 25.9, "between fields of ±1 MV/cm": 25.9}, "with_the_ions_clamped": {"e33_C_per_m2": 0.57, "C33_GPa": 391}, "ions'_part_of_e33_C_per_m2": {"linear": -2.8, "between strains of ±0.5%": -2.8}}, "second_code": {"method": "VASP 6.6.1, in r²SCAN+rVV10 at 600 eV on a shifted 2×2×2 k-mesh, from its own forces, stresses and Berry phases at our DFT code's structure, with the ions free only along our DFT code's patterns of shifts", "ions'_part_of_the_permittivity_33": {"our DFT code": 25.89, "VASP": 25.9}, "e33_C_per_m2": {"our DFT code": -2.23, "VASP": -2.28}, "C33_GPa": {"our DFT code": 321, "VASP": 321}}}, "tetragonal (P4₂/nmc)": {"not_found": "It distorted past our own limits for counting it as that phase. It ended 0.47 Å rms from the pure tetragonal phase, with 1 atom over 0.7 Å from its sites, and 16% of the way to the antipolar phase."}, "monoclinic (P2₁/c)": {"orientation": "It has its long axis (when stress-free) in the film's plane and its twofold axis in the film's plane.", "mean_static_permittivity": {"r²SCAN+rVV10": 20.7, "r²SCAN": 21.2, "PBEsol": 21.5, "LDA": 20.6}, "static_permittivity_normal_to_the_film": {"r²SCAN+rVV10": 23.6, "r²SCAN": 24.0, "PBEsol": 24.6, "LDA": 24.0}, "static_permittivity's_principal_values": {"r²SCAN+rVV10": [17.7, 21.0, 23.6], "r²SCAN": [18.0, 21.6, 24.0], "PBEsol": [18.3, 21.7, 24.6], "LDA": [17.4, 20.4, 24.1]}, "mean_optical_permittivity": {"r²SCAN+rVV10": 4.82, "r²SCAN": 4.79, "PBEsol": 5.24, "LDA": 5.23}, "gap_eV": {"r²SCAN+rVV10": 3.94, "r²SCAN": 3.99, "PBEsol": 3.46, "LDA": 3.4, "HSE06": 4.98}, "lattice_constants_A": {"r²SCAN+rVV10": [5.406, 5.188, 5.182], "r²SCAN": [5.423, 5.201, 5.195], "PBEsol": [5.39, 5.178, 5.178], "LDA": [5.344, 5.142, 5.138]}, "what_explains_them_in_r²SCAN+rVV10": {"angles_deg": [90.0, 99.0, 90.0], "volume_per_cation_site_A3": 35.89, "density_g_per_cm3": 5.816, "by_element": {"La": {"coordination": 6.1, "bond_A": 2.36, "bader_charge_e": 2.14, "mean_born_charge_e": 4.33, "shift_against_O_pm_per_MV_per_cm": 1.15}, "Zr": {"coordination": 6.5, "bond_A": 2.139, "bader_charge_e": 2.68, "mean_born_charge_e": 5.28, "shift_against_O_pm_per_MV_per_cm": 0.72}, "O": {"coordination": 3.3, "bond_A": 2.147, "bader_charge_e": -1.34, "mean_born_charge_e": -2.65}}, "mean_stress_in_the_plane_GPa": -0.1, "vacancies'_and_guest_anions'_sites": [{"what": "anion vacancy", "bonded_sites": ["La", "Zr", "Zr"], "nearest_dopant_A": 2.1}], "effective_polar_frequency_per_cm": 330, "ions'_part_of_the_permittivity_33": {"linear": 18.7, "between fields of ±1 MV/cm": 18.7}}}}, "changes": {"from": "ZrO2 with La on 6.25% of the cation sites and compensating vacancies on 1.56% of the O sites, as a (001) film at 0% biaxial strain", "the polar phase's static permittivity normal to the film": {"r²SCAN+rVV10": 1.9, "r²SCAN": 2.6, "PBEsol": 2.0, "LDA": 1.0, "methods_agree_on_the_sign": "yes"}, "the polar phase's e33, in C/m²": {"r²SCAN+rVV10": -0.56, "r²SCAN": -0.68, "PBEsol": -0.57, "LDA": -0.44, "methods_agree_on_the_sign": "yes"}, "the polar phase's d33 with its plane clamped, in pm/V": {"r²SCAN+rVV10": -2.18, "r²SCAN": -2.55, "PBEsol": -2.26, "LDA": -1.91, "methods_agree_on_the_sign": "yes"}}, "r²SCAN+rVV10_structure_of_the_polar_phase": {"cell_A": [[10.812, 0.0, 0.0], [0.0, 10.377, 0.0], [0.006, 0.04, 10.139]], "fractional_positions": {"La": "0.9944 0.9995 0.9961; 0.7552 0.5023 0.7517", "Zr": "0.9863 0.9923 0.4999; 0.0203 0.7518 0.7443; 0.0196 0.7540 0.2480; 0.9897 0.4904 0.0009; 0.9841 0.4931 0.4970; 0.0119 0.2593 0.7490; 0.0151 0.2622 0.2544; 0.7649 0.9886 0.7433; 0.7648 0.9971 0.2565; 0.7409 0.7686 0.0207; 0.7367 0.7605 0.4949; 0.7650 0.4922 0.2466; 0.7319 0.2540 0.9995; 0.7340 0.2550 0.4983; 0.4860 0.9915 0.9985; 0.4835 0.9947 0.4967; 0.4985 0.7629 0.7413; 0.5140 0.7559 0.2486; 0.4865 0.4899 0.0058; 0.4876 0.4883 0.5046; 0.5114 0.2506 0.7503; 0.5147 0.2570 0.2508; 0.2597 0.9919 0.7509; 0.2659 0.9933 0.2486; 0.2399 0.7523 0.9988; 0.2357 0.7567 0.4972; 0.2652 0.4862 0.7480; 0.2679 0.4922 0.2539; 0.2347 0.2614 0.0051; 0.2339 0.2543 0.5003", "O": "0.8485 0.8441 0.8688; 0.8923 0.8577 0.6248; 0.8610 0.8640 0.3789; 0.8786 0.8481 0.1355; 0.9463 0.5924 0.8241; 0.8309 0.6033 0.5573; 0.9352 0.5902 0.3137; 0.8128 0.5883 0.0554; 0.8687 0.3428 0.8816; 0.8895 0.3581 0.6210; 0.8579 0.3618 0.3758; 0.8914 0.3667 0.1308; 0.9229 0.0917 0.7957; 0.8116 0.0859 0.5622; 0.9328 0.0957 0.3229; 0.8088 0.1002 0.0861; 0.6074 0.8570 0.8791; 0.6341 0.8847 0.6263; 0.6076 0.8876 0.3766; 0.6367 0.8988 0.1292; 0.5860 0.6423 0.5966; 0.6855 0.6599 0.3206; 0.5757 0.6529 0.0772; 0.6023 0.3749 0.8816; 0.6295 0.3753 0.6205; 0.6117 0.3930 0.3731; 0.6390 0.3879 0.1260; 0.6741 0.1401 0.8320; 0.5675 0.1479 0.5779; 0.6765 0.1567 0.3276; 0.5612 0.1555 0.0773; 0.3602 0.8584 0.8713; 0.3841 0.8613 0.6189; 0.3592 0.8594 0.3710; 0.3950 0.8587 0.1212; 0.4572 0.5930 0.8308; 0.3302 0.5994 0.5821; 0.4356 0.5959 0.3322; 0.3265 0.5944 0.0803; 0.3592 0.3613 0.8765; 0.3878 0.3574 0.6267; 0.3628 0.3606 0.3788; 0.3874 0.3574 0.1284; 0.4278 0.0883 0.8239; 0.3174 0.0949 0.5776; 0.4304 0.0946 0.3259; 0.3171 0.0901 0.0728; 0.1219 0.8736 0.8642; 0.1402 0.8906 0.6188; 0.1091 0.8884 0.3736; 0.1509 0.8787 0.1299; 0.1946 0.6469 0.8259; 0.0772 0.6520 0.5733; 0.1837 0.6535 0.3265; 0.0694 0.6579 0.0713; 0.1136 0.3865 0.8769; 0.1401 0.3888 0.6270; 0.1128 0.3904 0.3774; 0.1431 0.4041 0.1269; 0.1722 0.1464 0.8353; 0.0681 0.1572 0.5722; 0.1834 0.1548 0.3275; 0.0762 0.1795 0.0862"}}, "notes_on_the_results": {"doubts": ["The polar phase's softest strain has a modulus of 52 GPa in r²SCAN+rVV10, 39 GPa in r²SCAN, 48 GPa in PBEsol and 63 GPa in LDA, so the constants d that involve it are uncertain."]}, "run_times": ["one phase's search with PET-MAD, and its r²SCAN+rVV10 relaxations in our DFT code, 6 runs (95 atoms): 707 to 3,604 s each on 4 vCPUs (AMD EPYC).", "one phase's r²SCAN+rVV10 relaxations in our DFT code as a clamped film, with starts and steps from PET-MAD, 3 runs (95 atoms): 121 to 408 s each on 8 vCPUs (AMD EPYC, Intel Xeon).", "r²SCAN+rVV10 relaxations and responses to fields and strains, for 2 phases, in our DFT code (95 atoms): 1,503 s on 16 vCPUs (AMD EPYC).", "the phases relaxed again in r²SCAN, in our DFT code, with steps from PET-MAD (95 atoms): 240 s on 8 vCPUs (AMD EPYC).", "r²SCAN relaxations and responses to fields and strains, for 2 phases, in our DFT code (95 atoms): 1,026 s on 16 vCPUs (AMD EPYC).", "the phases relaxed again in PBEsol, in our DFT code, with steps from PET-MAD (95 atoms): 248 s on 8 vCPUs (Intel Xeon).", "PBEsol relaxations and responses to fields and strains, for 2 phases, in our DFT code (95 atoms): 2,049 s on 16 vCPUs (Intel Xeon).", "the phases relaxed again in LDA, in our DFT code, with steps from PET-MAD (95 atoms): 211 s on 8 vCPUs (Intel Xeon).", "LDA relaxations and responses to fields and strains, for 2 phases, in our DFT code (95 atoms): 1,203 s on 16 vCPUs (Intel Xeon).", "HSE06 single points in our DFT code, with a search for lower electronic states (95 atoms): 579 s on 16 vCPUs (AMD EPYC)."]}